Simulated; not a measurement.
{"formula": "Ag2HfF6", "space_group": "P-62m", "property": "Pockels effect", "method": {"name": "r²SCAN perturbation theory for χ⁽²⁾, the Raman tensors, the Born charges and the vibrations at Γ, in a clamped cell at 0 K and at low optical frequency", "program": "The DFT code, with our own scripts for combining those by Veithen, Gonze and Ghosez's formula", "known_error": "In our tests on ten bulk crystals with gaps over 1.5 eV in r²SCAN, a main entry was typically 16% from the measured one and 0.6 to 1.3 times it, but three or four times off against films of AlN and GaN, and other entries were rougher."}, "notes": ["r is in Voigt's notation, with x along a and z along c. Symmetry gives the entries that aren't listed, and all change sign in the inverted crystal.", "Each largest value is over all polarisations of the light and directions of the field. The field's sense, which isn't given, is the one that makes r positive, and its parts' signs follow that.", "A field E changes the refractive index n by −n³rE/2.", "The values leave out spin–orbit coupling.", "The remaining notes are on the crystal's structure and ground state.", "r²SCAN puts Cu's and Ag's filled d levels too high, so such a compound's gap is typically 1 to 2 eV too narrow, and can close.", "With spin–orbit coupling a gap in r²SCAN is usually too narrow, so it needn't be nearer the real one than the gap without."], "caution": "The crystal's structure or ground state is in some doubt; see the notes after the results.", "structure": {"cell": {"a": 6.143, "c": 3.411}, "sites": [["Ag", "2c", "1/3", "2/3", 0], ["Hf", "1b", 0, 0, 0.5], ["F", "3f", 0.2279, 0, 0], ["F", "3g", 0.664, 0, 0.5]], "relaxed_in": "r²SCAN", "starting_structure": "a calculated one, made by putting other elements into a structure from the Materials Project or the Crystallography Open Database and relaxing it with the learned potential PET-OMat"}, "values": {"largest_r_pm_per_V": 1.68, "largest_n3r_pm_per_V": 8.66, "largest_n3r_over_the_permittivity_along_the_field_pm_per_V": 1.17, "of_the_largest_r": {"light_polarised": "along a", "field": "along a", "electrons_part_pm_per_V": 0.62, "ions_part_pm_per_V": 1.06, "clamped_permittivity_along_the_field": 7.41, "vibrations_that_give_most": [{"frequency_cm-1": 135, "part_pm_per_V": 0.48, "kinetic_energy": "57% on Ag, 27% on Hf and 16% on F"}, {"frequency_cm-1": 424, "part_pm_per_V": 0.27, "kinetic_energy": "98% on F"}, {"frequency_cm-1": 296, "part_pm_per_V": 0.16, "kinetic_energy": "75% on F and 25% on Hf"}]}, "r_pm_per_V": {"r11": 1.68}, "electrons_parts_pm_per_V": {"r11": 0.62}, "ions_parts_pm_per_V": {"r11": 1.06}, "refractive_indices_for_light_polarised": {"across c": 1.727, "along c": 1.737}}, "ground_state": {"method": "r²SCAN", "program": "dft", "energy_above_hull_meV_per_atom": 15, "magnetic_order": "none"}, "notes_on_the_results": {"notes": ["The electrons' response keeps r²SCAN's own gap, which is about 3.0 eV on its k-mesh, though a mesh can miss the band edges. The cell is clamped, as above its acoustic resonances, so the part that a piezoelectric strain adds is left out.", "The product n³r is largest for about the same light and field as r.", "The ratio of n³r to the clamped permittivity along the field is largest for about the same light and field as r.", "The remaining notes are on the crystal's structure and ground state.", "The crystal lies 15 meV per atom above another structure of this formula, one built by analogy with a form of K₂HfF₆, in space group C2/c."]}, "run_times": {"this_property": ["r²SCAN DFPT Raman tensors and χ⁽²⁾ with their ground state (9 atoms, 45 k-points, 112-point k-mesh for the density and further k-points of its own for the field's response): 26 s on 16 vCPUs (AMD EPYC).", "r²SCAN DFPT Γ-point phonons, permittivity and Born charges with their ground state (9 atoms, 112 k-points, further k-points of its own for the field's response): 44 s on 4 vCPUs (AMD EPYC).", "Together these used 9.9 vCPU-minutes."]}}